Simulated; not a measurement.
{"formula": "RbCl", "space_group": "Fm-3m", "property": "infrared spectrum", "method": {"name": "r²SCAN+rVV10, from the harmonic vibrations at Γ and the Born charges, with the response to a field in r²SCAN", "program": "dft", "known_error": "In our tests of r²SCAN on 200 measured infrared and Raman lines of 41 crystals, half of the frequencies were within 1.6% and nine in ten within 7%, soft ones worst, but no intensity was compared with a measurement."}, "notes": ["By symmetry, the optical modes are T1u, seen in infrared spectra alone.", "The lines are at their harmonic, transverse frequencies. Stability away from Γ wasn't calculated. Intensities are areas, averaged over directions and for a mole of the formula as it's written. A relative one has the largest as 100. Only the main shares of the kinetic energy are given.", "The remaining notes are on the crystal's structure and ground state.", "The gap of a halide in r²SCAN+rVV10 is typically 25 to 35% too narrow, by our tests."], "values": {"infrared_active_lines": 1, "strongest_line_cm-1": 127, "its_intensity_km_per_mol": 153, "total_intensity_km_per_mol": 153, "highest_polar_longitudinal_frequency_cm-1": 179, "lines": [{"frequency_cm-1": 127, "symmetry": "T1u", "relative_intensity": 100, "raman_active": false, "kinetic_energy": "Cl 71%, Rb 29%"}]}, "measured": ["The measured highest infrared-active phonon that isn't an LO mode is 118 cm⁻¹, at room temperature, by far-infrared transmission, on a film (Fuller, thesis, 1965).", "A measured frequency includes anharmonicity, which a harmonic one leaves out, and a mode that the measurement doesn't see can lie higher.", "Measured: zone-centre LO phonon 173 cm⁻¹ (NaCl structure, 80 K, inelastic neutron scattering).", "Measured: zone-centre LO phonon 171 cm⁻¹.", "Measured: zone-centre LO phonon 176 cm⁻¹ (NaCl structure, 300 K, inelastic neutron scattering)."], "structure": {"cell": {"a": 6.547}, "sites": [["Rb", "4a", 0, 0, 0], ["Cl", "4b", 0.5, 0.5, 0.5]], "relaxed_in": "r²SCAN+rVV10", "starting_structure": "a measured one from the Crystallography Open Database"}, "ground_state": {"method": "r²SCAN+rVV10", "program": "dft", "energy_above_hull_meV_per_atom": 0, "magnetic_order": "none"}, "notes_on_the_results": {"notes": ["The Born charges, as means over directions and each element's atoms, are 1.15 for Rb and −1.15 for Cl. A flat surface's strongest phonon polariton, at which the permittivity is −1, lies at 165 cm⁻¹."]}, "run_times": {"this_property": ["r²SCAN+rVV10 finite-difference Γ-point phonons with their ground state (2 atoms, 5×5×5 k-mesh): 8 s on 4 vCPUs (Intel Xeon).", "r²SCAN DFPT permittivity and Born charges with their ground state (2 atoms, 5×5×5 k-mesh, further k-points of its own for the field's response): 8 s on 4 vCPUs (AMD EPYC).", "Together these used 64 vCPU-seconds."]}}